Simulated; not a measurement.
{"formula": "NaLa2AlS5", "space_group": "Cmc2_1", "property": "electric field gradients and quadrupole couplings", "method": {"name": "r²SCAN", "program": "dft", "known_error": "In our tests on 74 crystals, 83 quadrupole couplings of various elements lay typically 10% from the measured ones, and within 25% four times in five, though small ones can be far off."}, "notes": ["The gradients are for atoms at rest. Vzz is the tensor's principal value of largest size. A coupling is the size of eQVzz/h, for the isotope's tabulated quadrupole moment Q (Stone, IAEA, INDC(NDS)-0833, 2021). A site's number counts its element's sites in the structure's order.", "The remaining notes are on the crystal's structure and ground state.", "The gap in r²SCAN is typically 20 to 30% too narrow, by our tests."], "caution": "Some of these results are doubtful; see the notes after them.", "structure": {"cell": {"a": 3.963, "b": 17.159, "c": 11.957}, "sites": [["Na", "4a", 0, 0.1993, 0], ["La", "4a", 0, 0.1202, 0.3386], ["La", "4a", 0, 0.1369, 0.7009], ["Al", "4a", 0, 0.4468, 0.5896], ["S", "4a", 0, 0.0314, -0.0051], ["S", "4a", 0, 0.292, 0.3358], ["S", "4a", 0, 0.3262, 0.6649], ["S", "4a", 0, 0.3562, 0.0148], ["S", "4a", 0, 0.4915, 0.2548]], "relaxed_in": "r²SCAN", "starting_structure": "a calculated one from the Alexandria database"}, "values": {"sites": {"Na": {"Vzz_1e21_V_per_m2": -0.142, "asymmetry": 0.2, "isotope": "23Na", "quadrupole_coupling_size_MHz": 0.357, "highest_NQR_line_MHz": 0.18}, "La1": {"Vzz_1e21_V_per_m2": -2.7, "asymmetry": 0.9, "isotope": "139La", "quadrupole_coupling_size_MHz": 13.5, "highest_NQR_line_MHz": 2.63}, "La2": {"Vzz_1e21_V_per_m2": 11.6, "asymmetry": 0.95, "isotope": "139La", "quadrupole_coupling_size_MHz": 57.6, "highest_NQR_line_MHz": 11.1}, "Al": {"Vzz_1e21_V_per_m2": 0.42, "asymmetry": 0.09, "Vzz_axis": "at 75° to its shortest bond (to S)", "isotope": "27Al", "quadrupole_coupling_size_MHz": 1.49, "highest_NQR_line_MHz": 0.446}, "S1": {"Vzz_1e21_V_per_m2": 8.23, "asymmetry": 0.6, "isotope": "33S", "quadrupole_coupling_size_MHz": 13.8, "highest_NQR_line_MHz": 7.31}, "S2": {"Vzz_1e21_V_per_m2": 1.19, "asymmetry": 0.22, "isotope": "33S", "quadrupole_coupling_size_MHz": 2.01, "highest_NQR_line_MHz": 1.01}, "S3": {"Vzz_1e21_V_per_m2": 4.73, "asymmetry": 0.09, "isotope": "33S", "quadrupole_coupling_size_MHz": 7.94, "highest_NQR_line_MHz": 3.98}, "S4": {"Vzz_1e21_V_per_m2": -3.15, "asymmetry": 0.33, "isotope": "33S", "quadrupole_coupling_size_MHz": 5.29, "highest_NQR_line_MHz": 2.69}, "S5": {"Vzz_1e21_V_per_m2": 1.99, "asymmetry": 0.08, "isotope": "33S", "quadrupole_coupling_size_MHz": 3.34, "highest_NQR_line_MHz": 1.67}}}, "ground_state": {"method": "r²SCAN", "program": "dft", "energy_above_hull_meV_per_atom": 32, "magnetic_order": "none"}, "notes_on_the_results": {"notes": ["Among the atoms of Al, Vzz lies along 2 different directions.", "By Löwdin's projections, Al's p orbital along the axis of Vzz holds 0.53 electrons, and the two across it 0.57 each on average. These counts move charge from anions to cations, so they compare only between sites with like neighbours, and to about 0.03 electron. In our tests an imbalance of under 0.2 electron followed the gradient poorly.", "Where the asymmetry is near 1, Vzz's sign and axis say little."]}, "run_times": {"this_property": ["r²SCAN single point with electric field gradients (18 atoms, 120 k-points): 46 s on 4 vCPUs (Intel Xeon).", "r²SCAN single point (18 atoms, 120 k-points): 80 s on 4 vCPUs (Intel Xeon).", "Together these used 8.4 vCPU-minutes."]}}